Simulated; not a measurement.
{"formula": "C10H14Cl6N4Sn", "space_group": "P-1", "property": "Mössbauer parameters", "of": {"nucleus": "119Sn"}, "method": {"name": "r²SCAN+rVV10", "program": "dft", "known_error": "In our tests its isomer shifts missed 27 measured ones by 0.12 mm/s on average, and its splittings were typically a quarter off, and too large for tin(II)."}, "notes": ["The parameters are for atoms at rest. Velocities are for the γ ray of 23.87 keV. The splitting has the sign of eQVzz, for the excited level's tabulated quadrupole moment Q of −132 mb (Stone, IAEA, INDC(NDS)-0833, 2021).", "The isomer shift is against CaSnO₃ or SnO₂, from the density at the nucleus by a straight line that is fitted to the measured shifts of 27 sites. How well it ranks similar crystals hasn't been tested.", "Spin–orbit coupling is left out, which can move the gradients at and beside Sn. In our tests it moved some heavy elements' by next to nothing, and Bi's in Bi₂Se₃ by over half.", "The remaining notes are on the crystal's structure and ground state.", "In a crystal of molecules, the gap in r²SCAN+rVV10 was typically 35 to 45% narrower than by G₀W₀ in our tests."], "structure": {"cell": {"a": 7.003, "b": 8.198, "c": 8.203, "alpha": 90.01, "beta": 87.67, "gamma": 66.37}, "sites": [["Sn", "1a", 0, 0, 0], ["C", "2i", 0.1997, 0.5057, 0.5922], ["C", "2i", 0.2387, 0.4126, 0.7337], ["C", "2i", 0.3212, 0.4276, 0.4485], ["C", "2i", 0.482, 0.2554, 0.4596], ["C", "2i", 0.484, 0.8285, 0.3943], ["N", "2i", 0.2878, 0.5119, 0.3069], ["N", "2i", 0.3944, 0.2493, 0.739], ["H", "2i", 0.0772, 0.6386, 0.5921], ["H", "2i", 0.1497, 0.4645, 0.8467], ["H", "2i", 0.1816, 0.639, 0.2983], ["H", "2i", 0.3811, 0.4555, 0.2076], ["H", "2i", 0.3604, 0.958, 0.3771], ["H", "2i", 0.4179, 0.1833, 0.8464], ["H", "2i", 0.4186, 0.8083, 0.6462], ["Cl", "2i", 0.0457, 0.066, 0.7129], ["Cl", "2i", 0.2165, 0.1554, 0.0881], ["Cl", "2i", 0.3105, 0.7215, 0.9696]], "relaxed_in": "r²SCAN+rVV10", "starting_structure": "a measured one from the Crystallography Open Database"}, "values": {"sites": {"Sn": {"isomer_shift_mm_per_s": 0.66, "quadrupole_splitting_mm_per_s": -0.07, "Vzz_1e21_V_per_m2": 0.79, "asymmetry": 0.25, "Vzz_axis": "at 88° to its shortest bond (to Cl)"}}}, "ground_state": {"method": "r²SCAN+rVV10", "program": "dft", "energy_above_hull_meV_per_atom": 147, "magnetic_order": "none"}, "notes_on_the_results": {"notes": ["By Löwdin's projections, Sn's valence shell holds 1.05 s and 1.76 p electrons, of which the p orbital along the axis of Vzz holds 0.59 electrons, and the two across it 0.59 each on average. These counts move charge from anions to cations, so they compare only between sites with like neighbours, and to about 0.03 electron. In our tests an imbalance of under 0.2 electron followed the gradient poorly. In a few test crystals an s electron was worth about +3.6 mm/s of shift, and a p electron −0.4.", "The remaining notes are on the crystal's structure and ground state.", "Its volume ends 5% smaller than in the measured structure from which it began. The calculation leaves out thermal and zero-point expansion."]}, "run_times": {"this_property": ["r²SCAN+rVV10 single point with electric field gradients (35 atoms, 120 k-points): 19 s on 16 vCPUs (AMD EPYC).", "r²SCAN+rVV10 single point (35 atoms, 120 k-points): 34 s on 16 vCPUs (AMD EPYC).", "Together these used 14 vCPU-minutes."]}}